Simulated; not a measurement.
{"material": "amorphous In₈₇Zn₇Sn₆ oxide", "family": "amorphous oxide semiconductors", "design": {"base": "In", "second": "Zn", "second_percent": 7, "third": "Sn", "third_percent": 6, "fourth": null, "fourth_percent": 0}, "nominal_atomic_percent": {"In": 34.87, "O": 59.92, "Sn": 2.4, "Zn": 2.81}, "method": "One cell of this glass, which learned potentials quenched from the melt and DFT then relaxed. One cell's values scatter about the glass's. Springs kept the hot anions from pairing. So fast a quench leaves more disorder than a real glass has, and the composition may really crystallise or unmix. VASP then calculated the cells in r²SCAN+rVV10 at one k-point, without spin. A cell counts as relaxed if no force is over 0.15 eV/Å. A learned potential proposes how the ions follow a strain or a field, and directions in which it slides are pinned. That can leave one cell's modulus a fifth too high. The moduli are Voigt's averages, an upper bound. Neighbours are counted within 1.32 times the cation's usual distance to its three nearest anions, and their means are over the cations. The mean bond length averages each kind of bond's median. The formation energy is from the elements' crystals and molecules, whose runs had their own cutoff and k-meshes, with no correction. The electrons' responses are plain r²SCAN's. The spectrum is of independent electrons on a finer mesh, with the empty bands raised by HSE06's shift. Tauc's line is fitted where α is 30,000 to 200,000 per cm, and no gap is given where it ends well below the cells' lowest transitions. The index is at 633 nm, from ε∞ in a finite field, with that spectrum's dispersion.", "check_against_measurements": {"summary": "Against measurements on dense films and bulk glasses of oxides and oxynitrides, this method's mean error, and its root-mean-square error in a change, were: density 1% low and 5% (45 cases); Young's modulus 18% low and 21% (29 cases); index 1% high and 3% (34 cases); dielectric constant κ 3% low and 37% (76 cases); Tauc gap 13% low and 23% (31 cases, and 1 with no value). Over amorphous materials of all sorts, they were 1% high and 2% for 50 bond lengths, and 1% high and 13% for 53 coordination numbers. No formation energy or thermal conductivity was compared.", "properties": {"density": {"bar": "met", "least_change_taken_as_resolved": "12%"}, "Young's modulus": {"bar": "missed, with an error in a change of 21% (23% among films), against a bar of 11% and 64% for predicting no change", "least_change_taken_as_resolved": "26%"}, "refractive index": {"bar": "missed, with an error in a change of 4.1% among films, against a bar of 3.5% and 19% for predicting no change", "least_change_taken_as_resolved": "7%"}, "dielectric constant κ": {"bar": "missed, with an error in a change of 37% (45% among films), against a bar of 15% and 90% for predicting no change", "least_change_taken_as_resolved": "57%"}, "mean bond length": {"bar": "missed, with an error in a change of 2.7% among films, against a bar of 2% and 22% for predicting no change", "least_change_taken_as_resolved": "4%"}, "mean coordination number": {"bar": "missed, with an error in a change of 13% (15% among films), against a bar of 10% and 69% for predicting no change", "least_change_taken_as_resolved": "17%"}}}, "atoms_in_the_cell": {"In": 34, "O": 60, "Sn": 3, "Zn": 3}, "density_g_per_cm3": 6.602, "youngs_modulus_gpa": 88.458, "mean_coordination": 5.525, "mean_bond_length_angstrom": 2.139, "formation_energy_ev_per_atom": -1.732, "bulk_modulus_gpa": 93.834, "shear_modulus_gpa": 32.936, "failures": [], "structure_from_the_learned_potential": {"cubic_cell_side_angstrom": 11.117, "positions_angstrom": {"In": [[5.332, 2.196, 8.303], [6.895, 7.275, 3.119], [1.005, 1.418, 5.477], [8.865, 3.644, 9.987], [7.462, 10.383, 7.295], [6.88, 8.606, 10.572], [4.121, 7.124, 5.243], [2.014, 5.774, 3.303], [0.591, 5.717, 9.735], [10.219, 11.09, 9.982], [1.438, 7.984, 0.835], [3.668, 1.885, 2.773], [4.39, 10.933, 5.603], [3.76, 10.407, 10.773], [9.46, 8.099, 8.025], [1.31, 0.073, 1.655], [0.675, 6.2, 6.502], [3.77, 5.661, 8.505], [9.27, 9.298, 1.552], [6.423, 3.887, 1.875], [8.988, 2.161, 7.119], [4.298, 6.399, 0.577], [3.157, 3.076, 10.965], [9.716, 3.866, 4.096], [6.64, 2.081, 4.773], [1.375, 9.331, 5.242], [7.276, 0.773, 10.161], [10.203, 6.895, 3.74], [6.172, 10.953, 2.08], [9.147, 10.359, 4.66], [5.061, 8.724, 8.182], [3.546, 3.44, 5.779], [8.977, 6.0, 1.064], [6.386, 4.903, 5.841]], "O": [[2.371, 11.055, 6.226], [4.53, 3.153, 1.451], [4.148, 4.813, 10.291], [7.814, 3.496, 5.94], [3.729, 1.543, 9.609], [8.371, 10.177, 10.917], [10.351, 2.41, 5.519], [5.697, 9.582, 6.412], [9.3, 1.771, 10.866], [10.571, 7.594, 1.519], [0.768, 0.065, 8.662], [0.071, 10.81, 4.557], [2.727, 5.361, 5.276], [6.946, 1.546, 1.032], [7.919, 0.671, 5.705], [1.761, 5.164, 8.005], [5.211, 7.465, 9.89], [7.7, 4.496, 0.333], [0.157, 4.995, 2.851], [2.458, 2.379, 4.321], [2.072, 2.468, 7.128], [1.772, 7.427, 9.902], [8.251, 11.008, 2.781], [4.906, 4.268, 7.33], [1.954, 2.044, 1.401], [7.851, 2.851, 3.141], [10.154, 5.542, 5.368], [3.646, 8.427, 0.795], [5.304, 3.743, 4.404], [0.965, 7.356, 4.574], [1.654, 10.027, 10.98], [6.192, 6.766, 5.095], [7.807, 7.748, 1.072], [3.945, 7.245, 7.26], [10.356, 6.3, 8.196], [3.314, 9.859, 8.763], [5.766, 10.324, 0.079], [8.498, 5.726, 3.09], [5.999, 0.122, 8.62], [3.7, 7.045, 3.227], [7.222, 2.668, 8.977], [10.524, 8.995, 9.587], [3.482, 9.19, 4.744], [10.438, 11.045, 1.208], [5.821, 5.9, 1.889], [0.944, 8.369, 7.1], [3.694, 11.007, 1.847], [5.741, 9.066, 2.897], [10.415, 2.594, 2.431], [10.304, 4.951, 11.049], [7.407, 8.549, 8.546], [8.836, 0.47, 8.427], [10.133, 3.32, 8.404], [8.854, 8.527, 3.564], [5.264, 0.77, 3.793], [4.932, 1.724, 6.316], [2.238, 5.988, 1.191], [1.656, 9.326, 2.623], [9.034, 9.248, 6.402], [1.273, 3.682, 10.353]], "Sn": [[8.922, 1.53, 1.75], [3.708, 9.023, 2.713], [1.337, 9.198, 8.923]], "Zn": [[0.401, 3.698, 1.213], [2.497, 0.773, 8.139], [0.917, 3.267, 8.404]]}}, "structure_relaxed_by_dft": {"cubic_cell_side_angstrom": 11.085, "positions_angstrom": {"In": [[5.306, 2.205, 8.288], [6.871, 7.255, 3.112], [1.002, 1.409, 5.479], [8.852, 3.646, 9.949], [7.447, 10.339, 7.272], [6.845, 8.574, 10.534], [4.096, 7.105, 5.218], [2.003, 5.744, 3.277], [0.619, 5.691, 9.727], [10.21, 11.06, 9.971], [1.426, 7.982, 0.824], [3.664, 1.894, 2.778], [4.378, 10.903, 5.581], [3.732, 10.432, 10.741], [9.45, 8.069, 8.001], [1.285, 0.09, 1.697], [0.679, 6.17, 6.49], [3.779, 5.688, 8.503], [9.233, 9.263, 1.551], [6.411, 3.891, 1.876], [8.942, 2.148, 7.112], [4.274, 6.384, 0.579], [3.146, 3.076, 10.944], [9.677, 3.844, 4.102], [6.62, 2.078, 4.759], [1.365, 9.299, 5.208], [7.263, 0.764, 10.118], [10.169, 6.866, 3.736], [6.151, 10.924, 2.064], [9.132, 10.342, 4.638], [5.032, 8.726, 8.157], [3.537, 3.446, 5.777], [8.96, 5.979, 1.062], [6.378, 4.904, 5.838]], "O": [[2.354, 11.006, 6.201], [4.528, 3.146, 1.448], [4.15, 4.788, 10.266], [7.811, 3.497, 5.903], [3.725, 1.518, 9.615], [8.34, 10.14, 10.887], [10.319, 2.39, 5.519], [5.689, 9.546, 6.373], [9.294, 1.78, 10.837], [10.539, 7.569, 1.52], [0.755, 0.072, 8.611], [0.084, 10.796, 4.489], [2.703, 5.344, 5.259], [6.923, 1.544, 1.015], [7.896, 0.668, 5.692], [1.778, 5.15, 7.985], [5.181, 7.412, 9.835], [7.677, 4.482, 0.324], [0.136, 4.971, 2.852], [2.455, 2.364, 4.326], [2.095, 2.453, 7.112], [1.791, 7.413, 9.863], [8.219, 10.974, 2.777], [4.904, 4.277, 7.323], [1.945, 2.054, 1.409], [7.833, 2.84, 3.128], [10.115, 5.523, 5.372], [3.63, 8.417, 0.773], [5.287, 3.746, 4.39], [0.968, 7.327, 4.556], [1.627, 10.038, 10.953], [6.167, 6.755, 5.08], [7.777, 7.719, 1.065], [3.91, 7.255, 7.229], [10.325, 6.262, 8.207], [3.296, 9.849, 8.732], [5.741, 10.29, 0.065], [8.451, 5.695, 3.085], [5.968, 0.118, 8.581], [3.679, 7.023, 3.196], [7.221, 2.664, 8.912], [10.499, 8.961, 9.581], [3.474, 9.164, 4.721], [10.397, 11.004, 1.205], [5.791, 5.886, 1.892], [0.918, 8.343, 7.074], [3.679, 10.987, 1.848], [5.727, 9.038, 2.876], [10.402, 2.551, 2.455], [10.289, 4.927, 11.03], [7.39, 8.498, 8.512], [8.815, 0.447, 8.415], [10.112, 3.3, 8.371], [8.823, 8.497, 3.566], [5.254, 0.765, 3.784], [4.921, 1.724, 6.303], [2.21, 5.957, 1.159], [1.645, 9.297, 2.622], [9.051, 9.24, 6.386], [1.274, 3.657, 10.314]], "Sn": [[8.899, 1.523, 1.743], [3.697, 9.002, 2.695], [1.33, 9.176, 8.886]], "Zn": [[0.4, 3.667, 1.217], [2.511, 0.751, 8.116], [0.924, 3.242, 8.378]]}}, "run_times": ["melt and quench on the learned potential PET-MAD-S 1.6 (with VASP's single points, to correct its pressure), 6 runs (97 to 102 atoms): 2,166 to 5,835 s each on 16 vCPUs (AMD EPYC, Intel Xeon).", "r²SCAN+rVV10 relaxation in VASP, 6 runs (97 to 102 atoms): 1,047 to 3,456 s each on 16 vCPUs (AMD EPYC, Intel Xeon).", "r²SCAN response to a field in VASP, 4 runs (97 to 98 atoms): 1,477 to 3,478 s each on 16 vCPUs (AMD EPYC, Intel Xeon).", "r²SCAN+rVV10 force constants in VASP, 4 runs (97 to 98 atoms): 1,525 to 3,506 s each on 16 vCPUs (AMD EPYC, Intel Xeon).", "r²SCAN+rVV10 elastic constants in VASP, 6 runs (97 to 102 atoms): 2,258 to 5,278 s each on 16 vCPUs (AMD EPYC, Intel Xeon).", "HSE06 levels in VASP, 4 runs (97 to 98 atoms): 327 to 419 s each on 16 vCPUs (AMD EPYC).", "r²SCAN optical spectrum in VASP, 4 runs (97 to 98 atoms): 1,422 to 4,050 s each on 16 vCPUs (AMD EPYC)."]}